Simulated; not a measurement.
{"formula": "Sn2ICl3", "space_group": "C2/m", "property": "Mössbauer parameters", "of": {"nucleus": "119Sn"}, "method": {"name": "r²SCAN+rVV10", "program": "dft", "known_error": "In our tests its isomer shifts missed 27 measured ones by 0.12 mm/s on average, and its splittings were typically a quarter off, and too large for tin(II)."}, "notes": ["The parameters are for atoms at rest. Velocities are for the γ ray of 23.87 keV. The splitting has the sign of eQVzz, for the excited level's tabulated quadrupole moment Q of −132 mb (Stone, IAEA, INDC(NDS)-0833, 2021). A site's number counts its element's sites in the structure's order.", "The isomer shift is against CaSnO₃ or SnO₂, from the density at the nucleus by a straight line that is fitted to the measured shifts of 27 sites. How well it ranks similar crystals hasn't been tested.", "Spin–orbit coupling is left out, which can move the gradients at and beside Sn and I. In our tests it moved some heavy elements' by next to nothing, and Bi's in Bi₂Se₃ by over half.", "The remaining notes are on the crystal's structure and ground state.", "The gap of a halide in r²SCAN+rVV10 is typically 25 to 35% too narrow, by our tests."], "caution": "The crystal's structure or ground state is in some doubt; see the notes after the results.", "values": {"sites": {"Sn1": {"isomer_shift_mm_per_s": 4.06, "quadrupole_splitting_mm_per_s": 0.84, "Vzz_1e21_V_per_m2": -9.98, "asymmetry": 0.31, "Vzz_axis": "towards a neighbouring Cl"}, "Sn2": {"isomer_shift_mm_per_s": 3.86, "quadrupole_splitting_mm_per_s": 0.52, "Vzz_1e21_V_per_m2": -6.13, "asymmetry": 0.41, "Vzz_axis": "at 31° to its shortest bond (to Cl)"}}, "mean_isomer_shift_mm_per_s": 3.96}, "structure": {"cell": {"a": 17.954, "b": 4.23, "c": 11.781, "beta": 117.15}, "sites": [["Sn", "4i", 0.1339, 0, 0.3958], ["Sn", "4i", 0.369, 0, 0.0903], ["I", "4i", 0.0856, 0, 0.7007], ["Cl", "4i", 0.2244, 0, 0.0913], ["Cl", "4i", 0.2818, 0, 0.4104], ["Cl", "4i", 0.4045, 0, 0.7728]], "relaxed_in": "r²SCAN+rVV10", "starting_structure": "a calculated one from the Alexandria database"}, "ground_state": {"method": "r²SCAN+rVV10", "program": "dft", "energy_above_hull_meV_per_atom": 61, "magnetic_order": "none"}, "notes_on_the_results": {"notes": ["By Löwdin's projections, Sn1's valence shell holds 1.93 s and 1.38 p electrons, of which the p orbital along the axis of Vzz holds 0.52 electrons, and the two across it 0.43 each on average; Sn2's valence shell holds 1.92 s and 1.50 p electrons, of which the p orbital along the axis of Vzz holds 0.53 electrons, and the two across it 0.49 each on average. These counts move charge from anions to cations, so they compare only between sites with like neighbours, and to about 0.03 electron. In our tests an imbalance of under 0.2 electron followed the gradient poorly. In a few test crystals an s electron was worth about +3.6 mm/s of shift, and a p electron −0.4.", "The remaining notes are on the crystal's structure and ground state.", "The crystal's relaxation moved far from the starting structure."]}, "run_times": {"this_property": ["r²SCAN+rVV10 single point with electric field gradients (12 atoms, 108 k-points): 15 s on 16 vCPUs (Intel Xeon).", "r²SCAN+rVV10 single point (12 atoms, 108 k-points): 14 s on 16 vCPUs (Intel Xeon).", "Together these used 7.7 vCPU-minutes."]}}